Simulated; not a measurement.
{"property": "segregation of a dopant, solute or vacancy to a planar fault", "host": "Hf", "host_structure": "hcp", "fault": "I2 stacking fault on (0 0 0 1)", "guest": "La on a site of Hf", "series": ["Guests on sites of Hf at the I2 stacking fault on (0 0 0 1) in hcp Hf"], "definition": "A segregation energy is that of the cell with the guest at a site, less that with it at the reference, 11.4 Å from the fault's middle. A negative one means that the fault binds the guest.", "method": "r²SCAN, with plane waves and PAW, in a fixed periodic cell of 120 sites, in which the faults lie 25 Å apart and the guest 11.1 Å from its images. The learned potential PET-MAD, which knows no charge, relaxed 12 starts, with the guest or its neighbours pushed off each site. r²SCAN relaxed every atom, from each ideal site, keeping each start's symmetry. The plane waves faded out smoothly about a cutoff of 330 eV, with Gaussian smearing of 0.2 eV, and energies are taken to zero width. It was relaxed on 3×3×1 k-points, and its energy is on 6×6×2. The DFT code's search for lower electronic states ran on each final structure, on the coarser mesh, and included magnetic ones. PBEsol and RPBE repeated the main sites as single points on r²SCAN's structures, at 300 and 300 eV. The structures were scaled by 0.989 for PBEsol and 1.012 for RPBE, which brings the pure host to that functional's own volume. There is no spin–orbit coupling, and no vibration or temperature. Neighbours are listed out to 3.81 Å, or to 1.22 times the nearest one's distance if that is more.", "known_errors": "No segregation energy has been checked directly. The changes that they imply in an intrinsic fault's energy missed their check against four measured alloys of Cu and Ag, with 5 to 10% of solute: all fell, as measured, but the median error was 75% (8 mJ/m²), and the three of Cu fell too far. Wider or longer cells, or denser k-meshes, moved the energies of ten substitutional solutes in nonmagnetic elemental metals by 0.005 eV (5%) on average, and at most by 0.02. Larger cells weren't tried in compounds. A search with three times the starts and no symmetry changed one of 13 cases drawn at random, none of them an interstitial, by over 0.01 eV. That was Ni in TiN, by 0.06, which can leave its site in several directions. A metal's expansion is an estimate, corrected by the finer mesh's stress and a guessed stiffness, and can differ by 0.05 Å from its relaxed structure's.", "segregation_energy_on_the_site_nearest_the_fault's_middle_eV": {"r2SCAN": -0.356, "PBEsol": -0.349, "RPBE": -0.284}, "agreement": "The methods agree on the sign. They span 0.072, or 22% of their mean size.", "sites": [{"height_ang": -1.28, "segregation_energy_eV": {"r2SCAN": -0.356, "PBEsol": -0.349, "RPBE": -0.284}, "r2SCAN": {"without_the_guest": {"stacking": "cubic", "neighbours_ang": "3 Hf at 3.144, 3 Hf at 3.160, 6 Hf at 3.199"}, "neighbours_ang": "3 Hf at 3.233, 3 Hf at 3.251, 6 Hf at 3.263", "move_off_the_site_ang": 0.01, "segregation_on_the_coarser_mesh_eV": -0.344}}, {"height_ang": -3.83, "segregation_energy_eV": {"r2SCAN": -0.01, "PBEsol": -0.026, "RPBE": 0.003}, "r2SCAN": {"without_the_guest": {"stacking": "hexagonal", "neighbours_ang": "3 Hf at 3.137, 3 Hf at 3.144, 6 Hf at 3.199"}, "neighbours_ang": "3 Hf at 3.232, 3 Hf at 3.237, 6 Hf at 3.255", "move_off_the_site_ang": 0.0, "segregation_on_the_coarser_mesh_eV": -0.001}}, {"height_ang": -8.88, "segregation_energy_eV": {"r2SCAN": 0.006}, "r2SCAN": {"without_the_guest": {"stacking": "hexagonal", "neighbours_ang": "3 Hf at 3.123, 3 Hf at 3.130, 6 Hf at 3.199"}, "neighbours_ang": "3 Hf at 3.220, 3 Hf at 3.225, 6 Hf at 3.260", "move_off_the_site_ang": 0.0, "segregation_on_the_coarser_mesh_eV": 0.005}}, {"height_ang": -11.41, "role": "the reference", "stands_at_eV": 0.0, "r2SCAN": {"without_the_guest": {"stacking": "hexagonal", "neighbours_ang": "3 Hf at 3.125, 3 Hf at 3.130, 6 Hf at 3.199"}, "neighbours_ang": "3 Hf at 3.219, 3 Hf at 3.227, 6 Hf at 3.260", "move_off_the_site_ang": 0.0}}], "change_in_the_fault's_energy_for_each_percent_of_those_sites_mJ_per_m2": {"about": "It's an estimate for dilute guests spread at random, with no segregation. One part sums the energies on the 4 atomic planes of Hf nearest the fault, and is uncertain by about 0.4, from the reference alone. The other is from the fault's own stress, as each per cent changes the lattice by +0.143%, taken as alike along all axes.", "r2SCAN": -11.8, "its_parts": {"from_the_sites": -13.2, "from_the_lattice": 1.5}}, "relaxation_volume_at_the_reference_from_the_cell's_pressure_r2SCAN_ang3": 9.6, "clean_fault_r2SCAN": {"energy_mJ_per_m2": 346, "expansion_along_the_normal_ang": 0.1, "volume_for_each_site_ang3": 22.45}, "perfect_crystal_r2SCAN": {"space_group": "P6_3/mmc (194)", "unstrained_cell_to_which_the_indices_refer": {"a_ang": 3.198, "b_ang": 3.198, "c_ang": 5.047, "alpha": 90.0, "beta": 90.0, "gamma": 120.0}, "bulk_modulus_at_fixed_shape_and_sites_GPa": 110}, "structures_r2SCAN": {"about": "The atoms are those nearest the guest, in Å from it, with z along the fault's normal.", "cell_ang": [[9.596, -5.54, 0.0], [0.0, 11.08, 0.0], [-1.599, -0.923, 25.337]], "at_a_height_of_-1.28_ang": ["La 0.000 0.000 0.000", "Hf -1.662 -0.960 -2.600", "Hf 1.666 -0.960 -2.600", "Hf 0.002 1.923 -2.600", "Hf 0.002 -1.886 2.648", "Hf -1.632 0.944 2.648", "Hf 1.636 0.945 2.647", "Hf 1.631 2.826 0.015", "Hf 3.263 0.000 0.015", "Hf -1.632 -2.826 0.015", "Hf 1.632 -2.825 0.014", "Hf -3.263 -0.001 0.015", "Hf -1.631 2.826 0.014", "Hf 0.002 -3.662 -2.538", "Hf -3.171 1.833 -2.538", "Hf 3.174 1.833 -2.538", "Hf -3.184 -1.838 2.568", "Hf 3.189 -1.838 2.568", "Hf 0.002 3.680 2.568", "Hf 0.000 0.000 -5.066", "Hf -1.603 -0.926 5.130", "Hf 1.603 -0.925 5.130", "Hf 0.000 1.851 5.130", "Hf 3.193 -3.707 -2.551", "Hf -1.614 4.619 -2.551", "Hf 4.809 -0.908 -2.551", "Hf 1.619 4.619 -2.551", "Hf -1.593 -4.623 2.584", "Hf -4.800 0.932 2.584", "Hf 1.597 -4.623 2.584"], "at_the_reference": ["La 0.000 0.000 0.000", "Hf -1.662 -0.960 -2.582", "Hf 1.667 -0.960 -2.582", "Hf 0.002 1.924 -2.582", "Hf -1.661 -0.959 2.593", "Hf 1.666 -0.959 2.592", "Hf 0.002 1.923 2.592", "Hf 1.610 2.835 0.001", "Hf 3.260 -0.023 0.001", "Hf -1.650 -2.811 0.000", "Hf 1.650 -2.811 0.001", "Hf -3.259 -0.024 0.000", "Hf -1.610 2.834 0.001", "Hf 0.002 -3.666 -2.528", "Hf -3.174 1.834 -2.528", "Hf 3.177 1.834 -2.529", "Hf 0.001 -3.667 2.540", "Hf -3.175 1.835 2.540", "Hf 3.178 1.835 2.540", "Hf 0.000 0.000 -5.037", "Hf 0.001 0.001 5.040", "Hf 3.208 -3.703 -2.531", "Hf -1.603 4.629 -2.531", "Hf -4.808 -0.923 2.541", "Hf -3.204 -3.702 2.541", "Hf 4.814 -0.922 -2.531", "Hf 1.608 4.630 -2.531", "Hf 3.208 -3.703 2.541", "Hf -1.603 4.630 2.541", "Hf 4.783 2.762 -0.001"]}, "run_times": ["r²SCAN relaxation of the perfect crystal, in the DFT code (2 atoms): 20 s on 8 vCPUs (AMD EPYC).", "r²SCAN relaxation of a fault, with single points of it and of the perfect crystal, in the DFT code (10 atoms): 717 s on 16 vCPUs (Intel Xeon).", "a search of a guest's sites and forms on the learned potential PET-MAD (120 atoms): 26 s on 16 vCPUs (AMD EPYC).", "r²SCAN runs of the wide cell without a guest, in the DFT code, 2 runs (120 atoms): 254 to 1,050 s each on 16 vCPUs (AMD EPYC, Intel Xeon).", "r²SCAN relaxation and single point of a guest at one site, in the DFT code, 4 runs (120 atoms): 2,562 to 6,721 s each on 16 vCPUs (AMD EPYC 9755, Intel Xeon, Intel Xeon 6975P-C, Intel Xeon Platinum 8488C).", "PBEsol search for the perfect crystal's volume, in the DFT code (2 atoms): 12 s on 8 vCPUs (Intel Xeon).", "PBEsol single points on r²SCAN's structures, in the DFT code, 3 runs (120 atoms): 1,207 to 1,315 s each on 16 vCPUs (AMD EPYC 9755, Intel Xeon, Intel Xeon 6975P-C).", "RPBE search for the perfect crystal's volume, in the DFT code (2 atoms): 15 s on 8 vCPUs (Intel Xeon).", "RPBE single points on r²SCAN's structures, in the DFT code, 3 runs (120 atoms): 1,111 to 1,604 s each on 16 vCPUs (AMD EPYC 9755, Intel Xeon 6975P-C)."]}